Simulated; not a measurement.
{"formula": "BaPr2Ti3O10", "space_group": "Cmcm", "property": "dielectric response", "method": {"name": "r²SCAN perturbation theory, at 0 K", "program": "our DFT code", "known_error": "In our tests against measurements, in r²SCAN, electronic permittivities under 5, in transition metals' compounds, were typically 10% off (4 crystals); in oxides with 4f in the core, three electronic ones were within 7%."}, "notes": ["The indices and the reflectance, at normal incidence, hold well below the gap and above the vibrations, and the polarisability is by Clausius and Mossotti's relation. A single permittivity is a mean over directions, and the single index and the reflectance follow from the mean electronic permittivity. The principal indices are listed lowest first, and the birefringence is their spread.", "Tensors have x along a and y in the plane of a and b, and a Born tensor is that of the atom at its site's listed position, with a row for each direction of the field. An element's sites are numbered in the structure's order.", "The listed frequencies are harmonic, at Γ and transverse, with each degenerate set given once. Stability away from Γ wasn't calculated.", "The remaining notes are on the crystal's structure and ground state.", "Pr is calculated as trivalent, with its 4f electrons held in the core, so their moment and levels are left out. Its PAW file is pslibrary's, regenerated with an added f projector that was set by agreement with VASP.", "Pr's filled 4f level can really lie above the anions' bands, and narrow the gap greatly.", "The gap in r²SCAN is usually too narrow, unless a real 4f level lies inside it."], "caution": "Some of these results are doubtful; see the notes after them.", "values": {"static_permittivity": null, "electronic_permittivity": 4.96, "ionic_permittivity": null, "refractive_index": 2.23, "principal_refractive_indices": [2.164, 2.246, 2.271], "birefringence": 0.107, "reflectance_below_the_gap": 0.145, "electronic_polarisability_Å3_per_formula_unit": 28.7, "static_permittivity_tensor": null, "electronic_permittivity_tensor": [[5.05, 0, 0], [0, 4.68, 0], [0, 0, 5.16]], "born_charges_e": [{"site": "Ba", "mean": 2.98, "tensor": [[2.49, 0, 0], [0, 3.47, 0], [0, 0, 2.98]]}, {"site": "Pr1", "mean": 4.08, "tensor": [[4.49, 0, 0], [0, 3.75, 0], [0, 0, 3.99]]}, {"site": "Pr2", "mean": 3.98, "tensor": [[4.34, 0, 0], [0, 3.12, 0], [0, 0, 4.49]]}, {"site": "Ti1", "mean": 6.1, "tensor": [[6.69, 0, 0], [0, 5.2, 0.02], [0, -0.15, 6.41]]}, {"site": "Ti2", "mean": 5.44, "tensor": [[5.42, 0, 0], [0, 5.0, 0.27], [0, -0.06, 5.91]]}, {"site": "O1", "mean": -3.02, "tensor": [[-5.39, 0, 0], [0, -1.64, 0.12], [0, 0.08, -2.03]]}, {"site": "O2", "mean": -2.87, "tensor": [[-1.78, 0, 0], [0, -1.67, 0], [0, 0, -5.16]]}, {"site": "O3", "mean": -2.9, "tensor": [[-2.42, 0, 0], [0, -1.84, 0], [0, 0, -4.44]]}, {"site": "O4", "mean": -3.06, "tensor": [[-2.31, 0, 0], [0, -1.75, 0], [0, 0, -5.12]]}, {"site": "O5", "mean": -2.82, "tensor": [[-2.54, 0, 0], [0, -3.54, -0.26], [0, -0.43, -2.39]]}, {"site": "O6", "mean": -2.46, "tensor": [[-1.47, 0, 0], [0, -4.08, -0.24], [0, -0.48, -1.82]]}, {"site": "O7", "mean": -2.81, "tensor": [[-4.48, 0, 0], [0, -1.7, 0.07], [0, -0.02, -2.25]]}], "infrared_active_frequencies_cm-1": [19, 71, 82, 83, 87, 91, 96, 134, 151, 164, 179, 182, 182, 185, 201, 211, 221, 221, 238, 241, 270, 289, 292, 296, 299, 310, 342, 347, 357, 385, 395, 399, 448, 472, 498, 506, 525, 530, 553, 557, 563, 596, 648, 786, 829], "permittivity_that_each_adds": null, "other_optical_frequencies_cm-1": [57, 65, 67, 92, 96, 103, 114, 120, 131, 147, 154, 161, 162, 173, 214, 226, 233, 237, 251, 267, 267, 283, 289, 297, 301, 309, 314, 328, 340, 343, 345, 367, 380, 396, 466, 477, 491, 510, 528, 530, 530, 534, 539, 669, 675, 760, 793, 878], "highest_polar_longitudinal_frequency_cm-1": 879}, "structure": {"cell": {"a": 3.906, "b": 28.292, "c": 7.654}, "sites": [["Ba", "4c", 0, 0.2583, 0.25], ["Pr", "4c", 0, 0.4271, 0.25], ["Pr", "4c", 0, 0.5799, 0.25], ["Ti", "4a", 0, 0, 0], ["Ti", "8f", 0, 0.1468, 0.505], ["O", "4b", 0, 0.5, 0], ["O", "4c", 0, 0.1456, 0.25], ["O", "4c", 0, 0.8759, 0.25], ["O", "4c", 0, 0.9852, 0.25], ["O", "8f", 0, 0.0668, 0.0459], ["O", "8f", 0, 0.2077, 0.5443], ["O", "8f", 0, 0.3679, 0.0072]], "relaxed_in": "r²SCAN", "starting_structure": "a calculated one from the Materials Project"}, "ground_state": {"method": "r²SCAN", "program": "our DFT code", "energy_above_hull_meV_per_atom": 4, "magnetic_order_without_4f_moments": "none"}, "notes_on_the_results": {"notes": ["The static permittivity is too unsure to count as a result. A polar vibration, at 19 cm⁻¹, is too near zero to tell whether the crystal would distort, since for such a vibration a real frequency under 31 cm⁻¹ can't be told from an imaginary one. As calculated, the static permittivity would be 67.3 along a, 25.9 along b and 1239 along c, with a mean of 444. The polar vibrations' mean frequency, weighted by what each adds and taken over inverse squares, is only roughly 20 cm⁻¹.", "The lowest optical vibration's kinetic energy is 48% Pr and 45% O, and the highest one's 74% O and 26% Ti.", "The structure's symmetry forbids piezoelectricity."]}, "run_times": {"this_property": ["Our DFT code, r²SCAN DFPT Γ-point phonons, permittivity and Born charges with their ground state (32 atoms, 60 k-points, 120-point k-mesh for the field's response in a reduced basis): 88 min on 16 vCPUs (Intel Xeon)."]}}